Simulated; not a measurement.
{"formula": "Na2Ti6O13", "space_group": "C2/m", "property": "relaxed structure and ground state", "method": {"name": "PBE", "program": "dft", "in_general": "The crystal is relaxed with density functional theory in a plane-wave PAW code, using PBE, a GGA functional, with spin. DFT starts from a learned potential's guess (PET-MAD or PET-OMat) where that lies near the starting structure, and from the starting structure too where the guess goes far. A few collinear magnetic orders are tried wherever a moment survives, and the relaxation keeps the starting symmetry unless such an order lowers it. All this is at 0 K, for perfectly ordered crystals, without zero-point energy, spin–orbit coupling, a Hubbard U or long-range dispersion forces."}, "values": {"volume_Å3_per_atom": 12.5, "density_g_per_cm3": 3.42, "formation_energy_eV_per_atom": -2.898, "band_gap_eV": 3.01, "least_direct_gap_eV": 3.02, "magnetic_order": "none"}, "structure": {"cell": {"a": 15.265, "b": 3.752, "c": 9.284, "beta": 99.23}, "sites": [["Na", "4i", 0.4626, 0, 0.2683], ["Ti", "4i", 0.1149, 0, 0.0948], ["Ti", "4i", 0.1659, 0, 0.4352], ["Ti", "4i", 0.2265, 0, 0.7697], ["O", "2a", 0, 0, 0], ["O", "4i", 0.0706, 0, 0.2911], ["O", "4i", 0.1266, 0, 0.6129], ["O", "4i", 0.1617, 0, 0.911], ["O", "4i", 0.241, 0, 0.2454], ["O", "4i", 0.2976, 0, 0.5712], ["O", "4i", 0.3555, 0, 0.8834]], "relaxed_in": "PBE", "starting_structure": "a measured one from the Crystallography Open Database", "before_relaxation": {"space_group": "C2/m", "cell": {"a": 15.11, "b": 3.744, "c": 9.169, "beta": 98.98}, "sites": [["Na", "4i", 0.4611, 0, 0.2658], ["Ti", "4i", 0.1144, 0, 0.0973], ["Ti", "4i", 0.1663, 0, 0.4364], ["Ti", "4i", 0.228, 0, 0.7709], ["O", "2a", 0, 0, 0], ["O", "4i", 0.0705, 0, 0.2924], ["O", "4i", 0.1266, 0, 0.6141], ["O", "4i", 0.1637, 0, 0.9132], ["O", "4i", 0.24, 0, 0.2447], ["O", "4i", 0.297, 0, 0.5713], ["O", "4i", 0.3567, 0, 0.883]]}}, "measured": ["Measured at an unlisted temperature: a = 15.110 Å, b = 3.744 Å, c = 9.169 Å and β = 98.98° (Kataoka et al., Chemistry of Materials, 2011; COD 4000748). The relaxed volume is 2.4% larger. In the measured cell, the relaxed fractional coordinates put every atom within 0.04 Å of its measured place."], "notes_on_the_results": {"notes": ["Relaxed Na₂Ti₆O₁₃: space group C2/m, 21 atoms in the primitive cell, 12.50 Å³ per atom, 3.42 g/cm³", "Neighbours: Na has 6 O (2 at 2.48, 2 at 2.66 and 2 at 2.98 Å) [3 more O at 3.24 to 3.31 Å]. Ti1, Ti2 and Ti3 have 6 O at 1.76 to 2.28 Å [TiO₆ octahedron, uneven bonds, angles 76 to 109°]. O1 has 2 Ti at 1.83 Å (180° apart). O2 has 2 Ti at 1.81 and 2.04 Å (109° apart) and 2 Na at 2.48 Å. O3 has 2 Ti at 1.84 and 1.93 Å (110° apart) and 2 Na at 2.66 Å. O4 has 2 Ti at 1.76 and 1.95 Å (168° apart) and 2 Na at 2.98 Å. O5 has 4 Ti (2 at 1.95, 1 at 2.19 and 1 at 2.25 Å, the nearest two 148° apart). O6 has 4 Ti (2 at 1.96, 1 at 2.20 and 1 at 2.28 Å). O7 has 3 Ti (2 at 1.93 and 1 at 2.08 Å). The shortest Ti–Ti distance is 3.09 Å, Na–Ti 3.41 Å and Na–Na 3.75 Å.", "Formation energy: −2.898 eV per atom, from bcc Na (space group Im-3m), hcp Ti (space group P6_3/mmc) and O₂ molecules.", "Magnetism: no moments survive from a start with parallel spins.", "Band gap (PBE): 3.01 eV, indirect, from a point near k = (0.35, 0.42, −0.27) to a point near k = (1, 0.33, 0). The least direct gap is 3.02 eV, at a point near k = (1, 0.33, 0). Here k is in the reciprocal axes of the conventional cell."]}, "run_times": {"this_calculation": ["PBE single point, 2 runs (21 atoms): 14 s (150 k-points) and 15 s (48 k-points, spin-polarised) on 4 vCPUs (AMD EPYC).", "PBE relaxation (21 atoms, 48 k-points, 7 steps): 7 s on 16 vCPUs (AMD EPYC).", "PBE single point with band energies (21 atoms, 36 k-points, bands at 89 k-points): 7 s on 16 vCPUs (AMD EPYC).", "PBE single point with band energies (21 atoms, 36 k-points, bands at 36 k-points): 10 s on 4 vCPUs (AMD EPYC).", "Together these used 6.3 vCPU-minutes."]}}